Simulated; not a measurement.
{"formula": "NiGa2O4", "space_group": "P4_122", "property": "piezoelectric response", "method": {"name": "r²SCAN+U (U = 2.4 eV on Ni), from the Berry phases and stresses of strained cells, the Born charges and the vibrations at Γ, at 0 K, with those charges from Berry phases, and with the electronic permittivity in PBEsol+U (U = 6.2 eV on Ni), in its magnetic order", "program": "dft", "known_error": "In our tests of r²SCAN on three crystals like wurtzite, d₃₃ was 2 to 20% from the measured one, and a soft crystal's coefficients, or those whose electrons' and atoms' parts largely cancel, can be much further off; none of those tests was on a magnet."}, "notes": ["The coefficients are the independent ones of one domain, in Voigt's notation, with x along a and y in the plane of a and b. e is for a held strain, and d for a free crystal.", "The remaining notes are on the crystal's structure and ground state.", "In our tests on oxides of divalent Mn or Ni, the gap in r²SCAN with a U was mostly too narrow, by up to 1.8 eV.", "r²SCAN+U can choose the wrong magnetic order, or give one to a crystal that really has none."], "caution": "Some of these results are doubtful; see the notes after them.", "structure": {"cell": {"a": 5.85, "c": 8.252}, "sites": [["Ni", "4a", 0, 0.2445, 0], ["Ga", "4b", 0.5, 0.242, 0], ["Ga", "4c", 0.2536, 0.2536, 0.375], ["O", "8d", 0.0104, 0.2589, 0.7503], ["O", "8d", 0.259, 0.4862, 0.9901]], "relaxed_in": "r²SCAN+U (U = 2.4 eV on Ni)", "starting_structure": "a calculated one from the Open Quantum Materials Database"}, "values": {"largest_longitudinal_e_C_per_m2": 0.0, "largest_longitudinal_d_pC_per_N": 0.0, "largest_shear_d_pC_per_N": 0.0, "size_of_hydrostatic_d_pC_per_N": 0.0, "largest_longitudinal_g_mV_m_per_N": 0.0, "largest_thickness_coupling_k2_percent": 0.0, "largest_shear_thickness_coupling_k2_percent": 0.0, "largest_clamped_film_e31f_C_per_m2": 0.0, "largest_harvesting_figure_GPa": 0.0, "e_C_per_m2": {"e14": 0.0}, "d_pC_per_N": {"d14": 0.0}, "elastic_constants_GPa": {"C11": 354, "C12": 120, "C13": 168, "C33": 300, "C44": 115, "C66": 68.1}}, "ground_state": {"method": "r²SCAN+U", "program": "dft", "energy_above_hull_meV_per_atom": 0, "magnetic_order": "antiferromagnetic"}, "notes_on_the_results": {"notes": ["Perturbation theory here doesn't take r²SCAN with spin, so the electronic permittivity, on which k² and g rest in part, is PBEsol+U's. HSE06 gave no electronic permittivity. One of its runs stopped before its end. So PBEsol stood in for HSE06, with a U of 6.2 eV on Ni. In our tests PBEsol+U's value was 8 to 34% above HSE06's in seven magnets, and 81% in one with a narrow gap, so it doesn't compare well with another crystal's in HSE06.", "Its symmetry allows a shear response alone, and no longitudinal one. Of e₁₄, 0.00 comes from the electrons with the atoms held, and 0.00 from the atoms' shifts.", "A plate's most nearly longitudinal thickness vibration has a coupling k² of under 0.1%, however the plate is cut. A shear thickness vibration's k² is under 0.1% in any cut.", "In a film that its substrate holds in the plane, the transverse coefficient e₃₁,f, which is the charge on its faces for a stretch in the plane, is up to 0.00 C/m² in size, with the film's normal along (x, y, z) = (0.37, 0.93, 0.10). The harvesting figure e₃₁,f²/ε is under 0.1 GPa.", "The largest shear coefficient of any cut is 0.0 pC/N in size, with the field along any direction normal to c, and the shear in the plane normal to the field. The crystal isn't polar, so an equal pressure on all sides gives no polarisation.", "No total e here reaches 0.1 C/m², and two programs' values can differ by 0.02 C/m², so e and the figures that follow from it are rough.", "For comparison, the crystal was relaxed again and calculated wholly in PBEsol, with a U of 6.2 eV on Ni. Its volume there is 0.4% larger. That gives a largest longitudinal e of 0.00 C/m² and d of 0.0 pC/N. That relaxation, and any run in PBEsol with phonons or Berry phases, count in this record's times, but not in its values."]}, "run_times": {"this_property": ["r²SCAN+U finite-difference Γ-point phonons with their ground state (56 atoms, 36 k-points, spin-polarised): 1.9 h on 16 vCPUs (AMD EPYC).", "r²SCAN+U single point with Berry-phase polarisation, 27 runs (56 atoms, spin-polarised): from 3.4 min (3×3×3 k-mesh) to 19 min (4×4×4 k-mesh) on 16 vCPUs (AMD EPYC), summing to 6.0 h.", "HSE06 single point (56 atoms, 3×3×3 k-mesh, spin-polarised): 2.9 min on 16 vCPUs (AMD EPYC).", "HSE06 DFPT permittivity and Born charges with their ground state, unfinished (56 atoms, 3×3×3 k-mesh, spin-polarised): 10 h on 32 vCPUs (AMD EPYC).", "PBEsol+U single point (56 atoms, 3×3×3 k-mesh, spin-polarised): 42 s on 4 vCPUs (AMD EPYC).", "PBEsol+U single point, 2 runs (56 atoms, 5×5×5 k-mesh, spin-polarised): 50 to 54 s each on 16 vCPUs (AMD EPYC).", "PBEsol+U single point with band energies, 8 runs (56 atoms, 5×5×5 k-mesh, spin-polarised): from 46 s (bands at 4 k-points) to 2.7 min (bands at 52 k-points) on 16 vCPUs (AMD EPYC), summing to 12 min.", "PBEsol+U DFPT permittivity and Born charges with their ground state (56 atoms, 36 k-points, 4×4×4 k-mesh for the field's response in a reduced basis, spin-polarised): 19 min on 32 vCPUs (AMD EPYC).", "PBEsol+U relaxation (56 atoms, 3×3×3 k-mesh, spin-polarised, 5 steps): 29 s on 16 vCPUs (AMD EPYC).", "PBEsol+U DFPT Γ-point phonons, permittivity and Born charges with their ground state (56 atoms, 36 k-points, 4×4×4 k-mesh for the field's response in a reduced basis, spin-polarised): 4.3 h on 32 vCPUs (AMD EPYC).", "PBEsol+U single point with Berry-phase polarisation, 5 runs (56 atoms, 3×3×3 k-mesh, spin-polarised): 4.5 to 7.2 min each on 16 vCPUs (AMD EPYC), summing to 27 min.", "Together these used 606 vCPU-hours."]}}